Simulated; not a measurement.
{"formula": "Zr6Ir7Ga16", "space_group": "Fm-3m", "property": "relaxed structure and formation energy", "method": {"name": "r²SCAN", "program": "dft", "known_error": "On alloys and other crystals with few anions or none in our tests, it missed measured formation enthalpies by 0.05 eV per atom and volumes by 1.5% on average. Its competing phases and elements may have used one too. Put on one zero, their energies agreed within 0.13 meV per atom in nine of ten, but about one magnetic run in fifty ended in another state."}, "notes": ["A learned potential took the relaxation's first steps, and DFT finished it. No distortion of lower symmetry was looked for, except any that an order of spins or orbitals brings, so the crystal may be unstable against one.", "The values with spin–orbit coupling rest on a further run, with no atom moved. All the others leave it out.", "The hull is built from a list of measured and predicted phases of these elements, in the same method. Most of those were relaxed by a learned potential and then loosely by DFT, which in a few left the potential's cell as it was.", "In our tests the cohesive energies of 22 transition metals missed by 0.4 eV per atom on average, and a compound carries its elements' errors in proportion.", "The states at the Fermi level are averaged over about 0.1 eV.", "A label such as Ir1 counts that element's sites, in the structure's order.", "The formation energy is relative to ω-Zr (lower in r²SCAN than its usual form), fcc Ir and α-Ga.", "Our list of phases has no other structure of this formula, so none was compared."], "structure": {"cell": {"a": 12.337}, "sites": [["Zr", "24e", 0.3048, 0, 0], ["Ir", "4a", 0, 0, 0], ["Ir", "24d", 0, 0.25, 0.25], ["Ga", "32f", 0.1227, 0.1227, 0.1227], ["Ga", "32f", 0.3451, 0.3451, 0.3451]], "relaxed_in": "r²SCAN", "before_relaxation": {"source": "a calculated one from the Materials Project", "space_group": "Fm-3m", "cell": {"a": 12.459}, "sites": [["Zr", "24e", 0.3045, 0, 0], ["Ir", "4a", 0, 0, 0], ["Ir", "24d", 0, 0.25, 0.25], ["Ga", "32f", 0.1219, 0.1219, 0.1219], ["Ga", "32f", 0.3443, 0.3443, 0.3443]]}}, "values": {"formation_energy_eV_per_atom": -0.673, "energy_above_hull_meV_per_atom": 54, "cohesive_energy_eV_per_atom": 5.14, "band_gap_eV": 0.0, "states_at_fermi_level_per_eV_per_atom": 0.49, "unenhanced_sommerfeld_coefficient_mJ_per_K2_per_mol_of_atoms": 1.16, "density_g_per_cm3": 10.64, "volume_Å3_per_atom": 16.19, "magnetic_order": "none", "formation_energy_with_spin_orbit_eV_per_atom": -0.667, "band_gap_with_spin_orbit_eV": 0.0, "states_at_fermi_level_with_spin_orbit_per_eV_per_atom": 0.52, "dimensions_of_bonding": 3, "is_polar": false, "nearest_neighbours_Å": {"Ir–Ga": 2.53, "Zr–Ga": 2.75}, "neighbours": {"Zr": "8 Ga (4 at 2.75 and 4 at 3.10 Å), 4 Ir at 3.16 Å and 4 Zr at 3.41 Å", "Ir1": "8 Ga at 2.62 Å [cube]", "Ir2": "8 Ga (4 at 2.53 and 4 at 2.69 Å) and 4 Zr at 3.16 Å [icosahedron]", "Ga1": "4 Ir (1 at 2.62 and 3 at 2.69 Å), 6 Ga (3 at 2.80 and 3 at 3.03 Å) and 3 Zr at 3.10 Å", "Ga2": "3 Ir at 2.53 Å, 3 Zr at 2.75 Å and 3 Ga at 2.80 Å"}, "lowest_mixture_of_other_formulas": [{"formula": "ZrIrGa2", "space_group": "I4mm", "share_of_atoms": 0.652, "formation_energy_eV_per_atom": -0.794, "structure_is_by_analogy": true}, {"formula": "Zr2Ir3Ga9", "space_group": "Cmcm", "share_of_atoms": 0.307, "formation_energy_eV_per_atom": -0.618, "structure_is_by_analogy": true}, {"formula": "Ir4Ga9", "space_group": "I4_1/acd", "share_of_atoms": 0.041, "formation_energy_eV_per_atom": -0.486, "structure_is_by_analogy": true}], "energy_above_that_mixture_meV_per_atom": 54}, "notes_on_the_results": {"notes": ["The relaxed crystal is itself among the listed phases, one from the Materials Project, and the Materials Project or the COD lists a sample in its space group.", "No lower state came from starting with parallel or opposed spins."]}, "run_times": {"relaxation_and_ground_state": ["The learned potential PET-MAD, first guess at the structure, which DFT may not use (29 atoms): 10 s on 4 vCPUs (AMD EPYC).", "r²SCAN single point, 5 runs (29 atoms): from 17 s (4×4×4 k-mesh, light settings) to 38 s (4×4×4 k-mesh, spin-polarised, light settings) on 4 vCPUs (AMD EPYC), summing to 2.3 min.", "r²SCAN single point, 6 runs: from 14 s (29 atoms, 6×6×6 k-mesh) to 46 s (58 atoms, 32 k-points, spin-polarised, light settings) on 16 vCPUs (AMD EPYC), summing to 3.1 min.", "r²SCAN relaxation (29 atoms, 5×5×5 k-mesh, 5 steps): 16 s on 16 vCPUs (AMD EPYC).", "r²SCAN single point with band energies (29 atoms, 5×5×5 k-mesh, bands at 32 k-points): 19 s on 16 vCPUs (AMD EPYC).", "r²SCAN single point with density of states (29 atoms, 4×4×4 k-mesh, 8×8×8 k-mesh for the density of states): 15 s on 16 vCPUs (AMD EPYC).", "r²SCAN+SOC single point with density of states (29 atoms, 4×4×4 k-mesh, 8×8×8 k-mesh for the density of states): 75 s on 16 vCPUs (AMD EPYC).", "Together these used 93 vCPU-minutes."]}}